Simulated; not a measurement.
{"formula": "TlMnSe2", "space_group": "R-3m", "property": "electric field gradients and quadrupole couplings", "method": {"name": "r²SCAN", "program": "dft", "known_error": "In our tests on 74 crystals, none a known magnet or with a U, 83 quadrupole couplings lay typically 10% from the measured ones, but small ones can be far off, and in four salts with nearly degenerate d orbitals Fe's Mössbauer splittings were mostly 1.6 to 3 times too large."}, "notes": ["The gradients are for atoms at rest. Vzz is the tensor's principal value of largest size. A coupling is the size of eQVzz/h, for the isotope's tabulated quadrupole moment Q (Stone, IAEA, INDC(NDS)-0833, 2021).", "Spin–orbit coupling is left out, which can move the gradients at and beside Tl. In our tests it moved some heavy elements' by next to nothing, and Bi's in Bi₂Se₃ by over half.", "We haven't compared a gradient at Tl with measurement, so the known error doesn't cover it.", "The gradients are those of the magnetic state, whose order, uneven filling of the orbitals or slight distortion can give a site a gradient or an asymmetry that the structure's symmetry forbids. Where it makes a site's atoms differ, the largest is given. An NQR line leaves out the hyperfine field of that order, which would split it.", "The remaining notes are on the crystal's structure and ground state.", "Without a U, r²SCAN can turn an insulating sulfide or selenide with moments into a metal, as r²SCAN did GaV₄S₈ in our tests, though most such metals had no gap in HSE06 either.", "r²SCAN can give a metal moments that are too large, or that the real one lacks, and can choose the wrong order."], "caution": "Some of these results are doubtful; see the notes after them.", "structure": {"cell": {"a": 3.856, "c": 22.27}, "sites": [["Tl", "3a", 0, 0, 0], ["Mn", "3b", 0, 0, 0.5], ["Se", "6c", 0, 0, 0.2292]], "relaxed_in": "r²SCAN", "starting_structure": "a calculated one from the Open Quantum Materials Database"}, "values": {"sites": {"Tl": {"Vzz_1e21_V_per_m2": -8.97, "asymmetry": 0.0}, "Mn": {"Vzz_1e21_V_per_m2": 0.65, "asymmetry": 0.0, "Vzz_axis": "along c", "isotope": "55Mn", "quadrupole_coupling_size_MHz": 5.2, "highest_NQR_line_MHz": 1.56}, "Se": {"Vzz_1e21_V_per_m2": 0.08, "asymmetry": 0.0}}}, "ground_state": {"method": "r²SCAN", "program": "dft", "energy_above_hull_meV_per_atom": 11, "magnetic_order": "ferromagnetic"}, "notes_on_the_results": {"notes": ["By Löwdin's projections, Mn's d orbitals hold 5.34 electrons, and dxy + dx²−y² − (dxz + dyz)/2 − dz² is +0.01, with z along the axis of Vzz. These counts move charge from anions to cations, so they compare only between sites with like neighbours, and to about 0.03 electron. A positive imbalance makes Vzz more positive, but uneven p orbitals, which aren't counted, often outweigh it.", "At Tl and Se, a coarser mesh of k-points may change the gradient by up to a quarter, or by 0.04 × 10²¹ V/m² where it is small.", "The remaining notes are on the crystal's structure and ground state.", "The crystal lies 11 meV per atom above another structure of this formula, one from our own calculations in space group Pnma."]}, "run_times": {"this_property": ["r²SCAN single point with electric field gradients, 2 runs (4 atoms, spin-polarised): 60 s (4,624 k-points) and 1.9 min (10,800 k-points) on 16 vCPUs (Intel Xeon).", "r²SCAN single point (4 atoms, 2,704 k-points, spin-polarised): 29 s on 16 vCPUs (Intel Xeon).", "Together these used 55 vCPU-minutes."]}}